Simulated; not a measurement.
{"material": "amorphous Ge₀.₉Ta₀.₁O₂.₀₅ on 4H-SiC", "family": "amorphous insulators on GaN and silicon carbide", "design": {"channel": "4H-SiC", "host": "Ge", "guest": "Ta", "share": 0.1, "nitrogen": 0}, "what": "one periodic stack of amorphous Ge₀.₉Ta₀.₁O₂.₀₅ and 4H-SiC(0001), with two interfaces", "formula": "Ta4C120Ge32H24O86Si120", "method": "Quenched from the melt with the learned potential PET-MAD, and partly relaxed in r²SCAN with the channel's inner planes held. The barriers use this stack's line-up, HSE06 edges for the channel, and dielectric-dependent PBE0 edges for the vibrating glass. The channel is two mirrored halves, whose backs are capped with hydrogen and face each other across a gap.", "check_against_measurements": {"summary": "Barriers for holes were compared with 18 photoemission values from three groups, mostly of simple oxides on GaN. A change of insulator within one group's values was 0.63 eV off, against 1.03 eV for predicting no change, but among the metal oxides alone it was hardly better than predicting no change. Barriers for electrons failed the same check (1.6 eV off, no better than no change), and oxynitrides, the interface's own dipole and the other properties are unchecked.", "properties": {"barrier for holes": {"bar": "missed, with an error in a change of 0.63 eV, where 0.5 was allowed and predicting no change gives 1.03", "least_change_taken_as_resolved": "0.65 eV"}}, "failed": {"barrier for electrons": "an error in a change of 1.63 eV, against a bar of 0.50 and 1.60 for predicting no change"}}, "known_limit": "Against 12 measured cases on GaN and SiC, ten of this method's conduction edges were within about 0.8 eV, as often high as low. MgO's was about 3 eV too low, and that of an oxide of Al and Ti 1.5 eV too high. So a change in the barrier for electrons between insulators was no better than predicting none.", "caveats": ["By our own rule, a cell is partly crystallised if its cations' strongest Bragg peak is over half a perfect crystal's. Glassy ones have 0.15 to 0.4 of it, and some lie between.", "The hybrid's gaps of these glasses can miss those of real films by about 2 eV either way. Silica's is 9.9 eV against a measured 8.9 (Afanas'ev and Stesmans, 2000), and MgO's barriers on GaN are 2.3 eV for holes and 0.1 for electrons, against a measured 1.2 and 2.8 (Supardan and colleagues, 2019)."], "quench_ps": 14.4, "partly_crystallised": false, "strongest_bragg_peak_of_the_cations": 0.217, "barriers_ev": {"electrons": 0.445, "holes": 3.053}, "r2scan_gap_at_one_k_point_ev": 2.267, "largest_force_left_ev_angstrom": 0.121, "structure_from_learned_potential": {"lattice_angstrom": [[9.228, 5.328, 0.0], [-9.228, 5.328, 0.0], [0.0, 0.0, 47.536]], "sites_fractional": [["Si", 0.0008, 0.5026, 0.5745], ["Si", 0.1679, 0.8441, 0.5793], ["Si", 0.9987, 0.0074, 0.5755], ["Si", 0.171, 0.3407, 0.5758], ["Si", 0.335, 0.6682, 0.5769], ["Si", 0.3327, 0.1704, 0.5767], ["Si", 0.5035, 0.5031, 0.5768], ["Si", 0.6638, 0.8383, 0.5769], ["Si", 0.5018, 0.0008, 0.5763], ["Si", 0.6683, 0.3343, 0.5748], ["Si", 0.8342, 0.6666, 0.577], ["Si", 0.8346, 0.1685, 0.5755], ["C", 0.1685, 0.6742, 0.5648], ["C", 0.3345, 0.0037, 0.5643], ["C", 0.1679, 0.1716, 0.5629], ["C", 0.3371, 0.5039, 0.5629], ["C", 0.4976, 0.8338, 0.5627], ["C", 0.5002, 0.3347, 0.5635], ["C", 0.6692, 0.6713, 0.5644], ["C", 0.8319, 0.002, 0.5625], ["C", 0.6678, 0.1675, 0.5627], ["C", 0.8339, 0.5025, 0.5618], ["C", 0.0001, 0.8375, 0.5647], ["C", 0.0016, 0.3354, 0.5628], ["Si", 0.1675, 0.6691, 0.5242], ["Si", 0.3332, 0.0001, 0.5241], ["Si", 0.167, 0.1677, 0.5234], ["Si", 0.3343, 0.5008, 0.5235], ["Si", 0.4993, 0.833, 0.5235], ["Si", 0.4996, 0.3334, 0.5236], ["Si", 0.6671, 0.6677, 0.5241], ["Si", 0.8328, 1.0, 0.5232], ["Si", 0.6668, 0.1665, 0.5233], ["Si", 0.8333, 0.5005, 0.5229], ["Si", 0.0001, 0.8337, 0.5242], ["Si", 0.0, 0.3332, 0.5232], ["C", 0.1667, 0.5, 0.5104], ["C", 0.3333, 0.8333, 0.5104], ["C", 0.1667, 1.0, 0.5104], ["C", 0.3333, 0.3333, 0.5104], ["C", 0.5, 0.6667, 0.5104], ["C", 0.5, 0.1667, 0.5104], ["C", 0.6667, 0.5, 0.5104], ["C", 0.8333, 0.8333, 0.5104], ["C", 0.6667, 1.0, 0.5104], ["C", 0.8333, 0.3333, 0.5104], ["C", 0.0, 0.6667, 0.5104], ["C", 0.0, 0.1667, 0.5104], ["Si", 0.1667, 0.5, 0.4706], ["Si", 0.3333, 0.8333, 0.4706], ["Si", 0.1667, 1.0, 0.4706], ["Si", 0.3333, 0.3333, 0.4706], ["Si", 0.5, 0.6667, 0.4706], ["Si", 0.5, 0.1667, 0.4706], ["Si", 0.6667, 0.5, 0.4706], ["Si", 0.8333, 0.8333, 0.4706], ["Si", 0.6667, 1.0, 0.4706], ["Si", 0.8333, 0.3333, 0.4706], ["Si", 0.0, 0.6667, 0.4706], ["Si", 0.0, 0.1667, 0.4706], ["C", 0.1667, 0.6667, 0.4573], ["C", 0.3333, 0.0, 0.4573], ["C", 0.1667, 0.1667, 0.4573], ["C", 0.3333, 0.5, 0.4573], ["C", 0.5, 0.8333, 0.4573], ["C", 0.5, 0.3333, 0.4573], ["C", 0.6667, 0.6667, 0.4573], ["C", 0.8333, 0.0, 0.4573], ["C", 0.6667, 0.1667, 0.4573], ["C", 0.8333, 0.5, 0.4573], ["C", 0.0, 0.8333, 0.4573], ["C", 0.0, 0.3333, 0.4573], ["Si", 0.1667, 0.6667, 0.4176], ["Si", 0.3333, 0.0, 0.4176], ["Si", 0.1667, 0.1667, 0.4176], ["Si", 0.3333, 0.5, 0.4176], ["Si", 0.5, 0.8333, 0.4176], ["Si", 0.5, 0.3333, 0.4176], ["Si", 0.6667, 0.6667, 0.4176], ["Si", 0.8333, 0.0, 0.4176], ["Si", 0.6667, 0.1667, 0.4176], ["Si", 0.8333, 0.5, 0.4176], ["Si", 0.0, 0.8333, 0.4176], ["Si", 0.0, 0.3333, 0.4176], ["C", 1.0, 0.5, 0.4045], ["C", 0.1667, 0.8333, 0.4045], ["C", 0.0, 0.0, 0.4045], ["C", 0.1667, 0.3333, 0.4045], ["C", 0.3333, 0.6667, 0.4045], ["C", 0.3333, 0.1667, 0.4045], ["C", 0.5, 0.5, 0.4045], ["C", 0.6667, 0.8333, 0.4045], ["C", 0.5, 1.0, 0.4045], ["C", 0.6667, 0.3333, 0.4045], ["C", 0.8333, 0.6667, 0.4045], ["C", 0.8333, 0.1667, 0.4045], ["Si", 1.0, 0.5, 0.3646], ["Si", 0.1667, 0.8333, 0.3646], ["Si", 0.0, 0.0, 0.3646], ["Si", 0.1667, 0.3333, 0.3646], ["Si", 0.3333, 0.6667, 0.3646], ["Si", 0.3333, 0.1667, 0.3646], ["Si", 0.5, 0.5, 0.3646], ["Si", 0.6667, 0.8333, 0.3646], ["Si", 0.5, 1.0, 0.3646], ["Si", 0.6667, 0.3333, 0.3646], ["Si", 0.8333, 0.6667, 0.3646], ["Si", 0.8333, 0.1667, 0.3646], ["C", 0.1667, 0.6667, 0.3514], ["C", 0.3333, 0.0, 0.3514], ["C", 0.1667, 0.1667, 0.3514], ["C", 0.3333, 0.5, 0.3514], ["C", 0.5, 0.8333, 0.3514], ["C", 0.5, 0.3333, 0.3514], ["C", 0.6667, 0.6667, 0.3514], ["C", 0.8333, 0.0, 0.3514], ["C", 0.6667, 0.1667, 0.3514], ["C", 0.8333, 0.5, 0.3514], ["C", 0.0, 0.8333, 0.3514], ["C", 0.0, 0.3333, 0.3514], ["H", 0.1667, 0.6667, 0.3288], ["H", 0.3333, 0.0, 0.3288], ["H", 0.1667, 0.1667, 0.3288], ["H", 0.3333, 0.5, 0.3288], ["H", 0.5, 0.8333, 0.3288], ["H", 0.5, 0.3333, 0.3288], ["H", 0.6667, 0.6667, 0.3288], ["H", 0.8333, 0.0, 0.3288], ["H", 0.6667, 0.1667, 0.3288], ["H", 0.8333, 0.5, 0.3288], ["H", 0.0, 0.8333, 0.3288], ["H", 0.0, 0.3333, 0.3288], ["Si", 0.9934, 0.497, 0.9979], ["Si", 0.1652, 0.8375, 0.9992], ["Si", 0.0014, 0.0043, 0.0011], ["Si", 0.1674, 0.3372, 0.0005], ["Si", 0.3319, 0.6681, 0.9993], ["Si", 0.3328, 0.1696, 0.0015], ["Si", 0.4964, 0.5031, 1.0], ["Si", 0.6668, 0.8367, 0.9998], ["Si", 0.5024, 0.0043, 0.0008], ["Si", 0.6604, 0.3334, 0.0008], ["Si", 0.8266, 0.6704, 0.9978], ["Si", 0.836, 0.1707, 0.0], ["C", 0.1626, 0.6672, 0.011], ["C", 0.333, 0.0015, 0.0137], ["C", 0.1668, 0.1707, 0.0141], ["C", 0.3322, 0.5033, 0.0139], ["C", 0.4988, 0.8349, 0.0126], ["C", 0.4972, 0.3371, 0.0137], ["C", 0.6636, 0.6686, 0.0131], ["C", 0.8333, 0.0031, 0.0131], ["C", 0.6687, 0.1706, 0.0138], ["C", 0.8301, 0.5033, 0.0115], ["C", 0.9967, 0.8334, 0.0128], ["C", 0.0004, 0.3368, 0.0132], ["Si", 0.1656, 0.6665, 0.052], ["Si", 0.3331, 0.9999, 0.0531], ["Si", 0.1667, 0.1675, 0.0534], ["Si", 0.3333, 0.5006, 0.0531], ["Si", 0.4996, 0.8332, 0.0527], ["Si", 0.4995, 0.3342, 0.0532], ["Si", 0.6663, 0.6669, 0.0527], ["Si", 0.8333, 0.0005, 0.0529], ["Si", 0.6673, 0.1674, 0.0531], ["Si", 0.8332, 0.5011, 0.0521], ["Si", 0.9991, 0.8327, 0.0526], ["Si", 0.0001, 0.3342, 0.0528], ["C", 0.1667, 0.5, 0.0661], ["C", 0.3333, 0.8333, 0.0661], ["C", 0.1667, 1.0, 0.0661], ["C", 0.3333, 0.3333, 0.0661], ["C", 0.5, 0.6667, 0.0661], ["C", 0.5, 0.1667, 0.0661], ["C", 0.6667, 0.5, 0.0661], ["C", 0.8333, 0.8333, 0.0661], ["C", 0.6667, 1.0, 0.0661], ["C", 0.8333, 0.3333, 0.0661], ["C", 0.0, 0.6667, 0.0661], ["C", 0.0, 0.1667, 0.0661], ["Si", 0.1667, 0.5, 0.1059], ["Si", 0.3333, 0.8333, 0.1059], ["Si", 0.1667, 1.0, 0.1059], ["Si", 0.3333, 0.3333, 0.1059], ["Si", 0.5, 0.6667, 0.1059], ["Si", 0.5, 0.1667, 0.1059], ["Si", 0.6667, 0.5, 0.1059], ["Si", 0.8333, 0.8333, 0.1059], ["Si", 0.6667, 1.0, 0.1059], ["Si", 0.8333, 0.3333, 0.1059], ["Si", 0.0, 0.6667, 0.1059], ["Si", 0.0, 0.1667, 0.1059], ["C", 0.1667, 0.6667, 0.1192], ["C", 0.3333, 0.0, 0.1192], ["C", 0.1667, 0.1667, 0.1192], ["C", 0.3333, 0.5, 0.1192], ["C", 0.5, 0.8333, 0.1192], ["C", 0.5, 0.3333, 0.1192], ["C", 0.6667, 0.6667, 0.1192], ["C", 0.8333, 0.0, 0.1192], ["C", 0.6667, 0.1667, 0.1192], ["C", 0.8333, 0.5, 0.1192], ["C", 0.0, 0.8333, 0.1192], ["C", 0.0, 0.3333, 0.1192], ["Si", 0.1667, 0.6667, 0.1589], ["Si", 0.3333, 0.0, 0.1589], ["Si", 0.1667, 0.1667, 0.1589], ["Si", 0.3333, 0.5, 0.1589], ["Si", 0.5, 0.8333, 0.1589], ["Si", 0.5, 0.3333, 0.1589], ["Si", 0.6667, 0.6667, 0.1589], ["Si", 0.8333, 0.0, 0.1589], ["Si", 0.6667, 0.1667, 0.1589], ["Si", 0.8333, 0.5, 0.1589], ["Si", 0.0, 0.8333, 0.1589], ["Si", 0.0, 0.3333, 0.1589], ["C", 1.0, 0.5, 0.172], ["C", 0.1667, 0.8333, 0.172], ["C", 0.0, 0.0, 0.172], ["C", 0.1667, 0.3333, 0.172], ["C", 0.3333, 0.6667, 0.172], ["C", 0.3333, 0.1667, 0.172], ["C", 0.5, 0.5, 0.172], ["C", 0.6667, 0.8333, 0.172], ["C", 0.5, 1.0, 0.172], ["C", 0.6667, 0.3333, 0.172], ["C", 0.8333, 0.6667, 0.172], ["C", 0.8333, 0.1667, 0.172], ["Si", 1.0, 0.5, 0.2119], ["Si", 0.1667, 0.8333, 0.2119], ["Si", 0.0, 0.0, 0.2119], ["Si", 0.1667, 0.3333, 0.2119], ["Si", 0.3333, 0.6667, 0.2119], ["Si", 0.3333, 0.1667, 0.2119], ["Si", 0.5, 0.5, 0.2119], ["Si", 0.6667, 0.8333, 0.2119], ["Si", 0.5, 1.0, 0.2119], ["Si", 0.6667, 0.3333, 0.2119], ["Si", 0.8333, 0.6667, 0.2119], ["Si", 0.8333, 0.1667, 0.2119], ["C", 0.1667, 0.6667, 0.2251], ["C", 0.3333, 0.0, 0.2251], ["C", 0.1667, 0.1667, 0.2251], ["C", 0.3333, 0.5, 0.2251], ["C", 0.5, 0.8333, 0.2251], ["C", 0.5, 0.3333, 0.2251], ["C", 0.6667, 0.6667, 0.2251], ["C", 0.8333, 0.0, 0.2251], ["C", 0.6667, 0.1667, 0.2251], ["C", 0.8333, 0.5, 0.2251], ["C", 0.0, 0.8333, 0.2251], ["C", 0.0, 0.3333, 0.2251], ["H", 0.1667, 0.6667, 0.2476], ["H", 0.3333, 0.0, 0.2476], ["H", 0.1667, 0.1667, 0.2476], ["H", 0.3333, 0.5, 0.2476], ["H", 0.5, 0.8333, 0.2476], ["H", 0.5, 0.3333, 0.2476], ["H", 0.6667, 0.6667, 0.2476], ["H", 0.8333, 0.0, 0.2476], ["H", 0.6667, 0.1667, 0.2476], ["H", 0.8333, 0.5, 0.2476], ["H", 0.0, 0.8333, 0.2476], ["H", 0.0, 0.3333, 0.2476], ["O", 0.8324, 0.1561, 0.6106], ["O", 0.964, 0.6673, 0.7728], ["O", 0.6364, 0.752, 0.7105], ["Ge", 0.2503, 0.5055, 0.634], ["O", 0.1439, 0.5692, 0.876], ["O", 0.4433, 0.6926, 0.8688], ["O", 0.6834, 0.3406, 0.6091], ["Ge", 0.744, 0.7695, 0.9413], ["O", 0.9279, 0.8337, 0.6905], ["Ge", 0.6647, 0.0106, 0.6304], ["O", 0.3588, 0.4772, 0.6578], ["O", 0.807, 0.6747, 0.9633], ["Ge", 0.891, 0.3196, 0.9415], ["Ge", 0.998, 0.2652, 0.7232], ["O", 0.3308, 0.655, 0.9647], ["O", 0.7491, 0.3971, 0.7509], ["O", 0.1065, 0.7906, 0.827], ["Ge", 0.4757, 0.0385, 0.8892], ["O", 0.7847, 0.5632, 0.7041], ["Ge", 0.4, 0.9301, 0.7595], ["O", 0.3237, 0.173, 0.6114], ["O", 0.188, 0.4122, 0.7997], ["O", 0.3704, 0.0525, 0.8189], ["Ge", 0.5983, 0.8188, 0.8867], ["O", 0.7, 0.1239, 0.8499], ["Ge", 0.9307, 0.7592, 0.8341], ["O", 0.724, 0.2459, 0.9237], ["O", 0.4841, 0.5062, 0.9651], ["O", 0.6549, 0.8556, 0.6105], ["O", 0.5763, 0.9591, 0.9012], ["O", 0.4686, 0.622, 0.7594], ["Ge", 0.5686, 0.1655, 0.9451], ["O", 0.0982, 0.0656, 0.6575], ["Ge", 0.1433, 0.7097, 0.7644], ["O", 0.2997, 0.8023, 0.7867], ["O", 0.5901, 0.2288, 0.703], ["O", 0.4599, 0.1122, 0.7668], ["O", 0.153, 0.5556, 0.6568], ["O", 0.6415, 0.1168, 0.6572], ["O", 0.3454, 0.047, 0.6625], ["O", 0.342, 0.2777, 0.7656], ["O", 0.0457, 0.1407, 0.8246], ["O", 0.8908, 0.8776, 0.9206], ["O", 0.6373, 0.321, 0.9668], ["O", 0.7257, 0.8934, 0.8598], ["Ta", 0.8549, 0.0853, 0.8437], ["Ge", 0.044, 0.396, 0.7799], ["Ge", 0.2459, 0.9407, 0.8444], ["O", 0.5453, 0.3472, 0.6561], ["O", 0.915, 0.4139, 0.7996], ["O", 0.9722, 0.3002, 0.8496], ["Ta", 0.019, 0.9662, 0.8894], ["O", 0.6705, 0.6491, 0.6593], ["Ge", 0.6642, 0.3972, 0.7197], ["O", 0.179, 0.3497, 0.9658], ["O", 0.997, 0.3528, 0.9118], ["O", 0.8484, 0.1774, 0.9656], ["O", 0.1743, 0.3536, 0.6102], ["O", 0.7992, 0.0531, 0.8035], ["O", 0.5181, 0.4331, 0.7234], ["O", 0.5144, 0.0028, 0.6104], ["Ge", 0.5215, 0.4911, 0.6471], ["Ge", 0.3292, 0.5021, 0.9499], ["O", 0.0268, 0.2734, 0.6556], ["O", 0.0587, 0.0538, 0.7691], ["Ge", 0.1722, 0.0155, 0.9514], ["O", 0.5244, 0.203, 0.8711], ["O", 0.3354, 0.8986, 0.8701], ["O", 0.5172, 0.0143, 0.9668], ["O", 0.3284, 0.1625, 0.967], ["Ge", 0.4776, 0.4647, 0.757], ["O", 0.0198, 0.0137, 0.967], ["Ta", 0.8026, 0.4942, 0.7876], ["O", 0.9912, 0.495, 0.6088], ["Ta", 0.4508, 0.2249, 0.7989], ["O", 0.3488, 0.2918, 0.8194], ["O", 0.3346, 0.6562, 0.6112], ["O", 0.643, 0.3081, 0.8163], ["O", 0.9356, 0.0951, 0.7067], ["O", 0.0069, 0.0282, 0.6098], ["O", 0.7747, 0.8533, 0.7608], ["Ge", 0.8896, 0.9753, 0.7868], ["O", 0.1731, 0.0452, 0.9164], ["O", 0.3141, 0.4852, 0.9144], ["O", 0.8863, 0.8714, 0.8155], ["O", 0.1889, 0.074, 0.7159], ["O", 0.1201, 0.5395, 0.7557], ["Ge", 0.2913, 0.5399, 0.8809], ["O", 0.8053, 0.5895, 0.8217], ["Ge", 0.5297, 0.1835, 0.668], ["Ge", 0.837, 0.4873, 0.6243], ["O", 0.8245, 0.4261, 0.8695], ["O", 0.6111, 0.7118, 0.9143], ["O", 0.9639, 0.0956, 0.8792], ["O", 0.1697, 0.0306, 0.8609], ["O", 0.7931, 0.9918, 0.6532], ["O", 0.921, 0.7814, 0.87], ["O", 0.1676, 0.8575, 0.9647], ["Ge", 0.9769, 0.4076, 0.8775], ["O", 0.8499, 0.4412, 0.6586], ["O", 0.5878, 0.4507, 0.783], ["O", 0.9587, 0.3791, 0.704], ["O", 0.2639, 0.3929, 0.8606], ["O", 0.4284, 0.0896, 0.921], ["Ge", 0.1959, 0.309, 0.8287], ["O", 0.5087, 0.5031, 0.6107], ["O", 0.5441, 0.9142, 0.7451], ["O", 0.9363, 0.2438, 0.758], ["O", 0.2375, 0.843, 0.7379], ["O", 0.8373, 0.6437, 0.6116], ["O", 0.1681, 0.8724, 0.6142], ["Ge", 0.2282, 0.031, 0.6354], ["Ge", 0.6068, 0.791, 0.7451], ["Ge", 0.7457, 0.6974, 0.6932], ["O", 0.9752, 0.4763, 0.9633], ["Ge", 0.1851, 0.1725, 0.7454], ["O", 0.6749, 0.8431, 0.9656], ["Ge", 0.0366, 0.0166, 0.6944], ["Ge", 0.9902, 0.4078, 0.668], ["O", 0.182, 0.3214, 0.7296], ["Ge", 0.684, 0.2777, 0.8517], ["Ge", 0.9582, 0.1076, 0.6375]]}, "structure_after_r2scan": {"lattice_angstrom": [[9.228, 5.328, 0.0], [-9.228, 5.328, 0.0], [0.0, 0.0, 47.536]], "sites_fractional": [["Si", 0.0014, 0.5001, 0.5746], ["Si", 0.1679, 0.8403, 0.5787], ["Si", 0.9988, 0.0044, 0.5753], ["Si", 0.1707, 0.3381, 0.5759], ["Si", 0.335, 0.6661, 0.5769], ["Si", 0.3326, 0.1676, 0.5767], ["Si", 0.5033, 0.5002, 0.5767], ["Si", 0.6636, 0.835, 0.5766], ["Si", 0.5018, 0.9988, 0.5763], ["Si", 0.6683, 0.3325, 0.5752], ["Si", 0.8351, 0.6645, 0.5772], ["Si", 0.8347, 0.1661, 0.5755], ["C", 0.1685, 0.6713, 0.5647], ["C", 0.3347, 0.0016, 0.5642], ["C", 0.168, 0.1695, 0.5631], ["C", 0.3372, 0.5018, 0.563], ["C", 0.4975, 0.8318, 0.5626], ["C", 0.5003, 0.3324, 0.5636], ["C", 0.6694, 0.6686, 0.5645], ["C", 0.832, 0.9997, 0.5624], ["C", 0.6681, 0.1662, 0.5629], ["C", 0.8343, 0.5003, 0.5621], ["C", 0.0001, 0.8351, 0.5645], ["C", 0.0018, 0.3333, 0.5629], ["Si", 0.1675, 0.6685, 0.5241], ["Si", 0.3334, 0.9999, 0.524], ["Si", 0.1672, 0.1675, 0.5234], ["Si", 0.3343, 0.5004, 0.5235], ["Si", 0.4991, 0.8326, 0.5235], ["Si", 0.4996, 0.3328, 0.5237], ["Si", 0.6673, 0.6672, 0.5241], ["Si", 0.8328, 0.9996, 0.5232], ["Si", 0.667, 0.1664, 0.5234], ["Si", 0.8333, 0.5001, 0.5231], ["Si", 0.9998, 0.8332, 0.524], ["Si", 1.0, 0.3327, 0.5233], ["C", 0.1667, 0.5, 0.5104], ["C", 0.3333, 0.8333, 0.5104], ["C", 0.1667, 1.0, 0.5104], ["C", 0.3333, 0.3333, 0.5104], ["C", 0.5, 0.6667, 0.5104], ["C", 0.5, 0.1667, 0.5104], ["C", 0.6667, 0.5, 0.5104], ["C", 0.8333, 0.8333, 0.5104], ["C", 0.6667, 1.0, 0.5104], ["C", 0.8333, 0.3333, 0.5104], ["C", 0.0, 0.6667, 0.5104], ["C", 0.0, 0.1667, 0.5104], ["Si", 0.1667, 0.5, 0.4706], ["Si", 0.3333, 0.8333, 0.4706], ["Si", 0.1667, 1.0, 0.4706], ["Si", 0.3333, 0.3333, 0.4706], ["Si", 0.5, 0.6667, 0.4706], ["Si", 0.5, 0.1667, 0.4706], ["Si", 0.6667, 0.5, 0.4706], ["Si", 0.8333, 0.8333, 0.4706], ["Si", 0.6667, 1.0, 0.4706], ["Si", 0.8333, 0.3333, 0.4706], ["Si", 0.0, 0.6667, 0.4706], ["Si", 0.0, 0.1667, 0.4706], ["C", 0.1667, 0.6667, 0.4573], ["C", 0.3333, 0.0, 0.4573], ["C", 0.1667, 0.1667, 0.4573], ["C", 0.3333, 0.5, 0.4573], ["C", 0.5, 0.8333, 0.4573], ["C", 0.5, 0.3333, 0.4573], ["C", 0.6667, 0.6667, 0.4573], ["C", 0.8333, 0.0, 0.4573], ["C", 0.6667, 0.1667, 0.4573], ["C", 0.8333, 0.5, 0.4573], ["C", 0.0, 0.8333, 0.4573], ["C", 0.0, 0.3333, 0.4573], ["Si", 0.1667, 0.6667, 0.4176], ["Si", 0.3333, 0.0, 0.4176], ["Si", 0.1667, 0.1667, 0.4176], ["Si", 0.3333, 0.5, 0.4176], ["Si", 0.5, 0.8333, 0.4176], ["Si", 0.5, 0.3333, 0.4176], ["Si", 0.6667, 0.6667, 0.4176], ["Si", 0.8333, 0.0, 0.4176], ["Si", 0.6667, 0.1667, 0.4176], ["Si", 0.8333, 0.5, 0.4176], ["Si", 0.0, 0.8333, 0.4176], ["Si", 0.0, 0.3333, 0.4176], ["C", 1.0, 0.5, 0.4045], ["C", 0.1667, 0.8333, 0.4045], ["C", 0.0, 0.0, 0.4045], ["C", 0.1667, 0.3333, 0.4045], ["C", 0.3333, 0.6667, 0.4045], ["C", 0.3333, 0.1667, 0.4045], ["C", 0.5, 0.5, 0.4045], ["C", 0.6667, 0.8333, 0.4045], ["C", 0.5, 1.0, 0.4045], ["C", 0.6667, 0.3333, 0.4045], ["C", 0.8333, 0.6667, 0.4045], ["C", 0.8333, 0.1667, 0.4045], ["Si", 1.0, 0.5, 0.3646], ["Si", 0.1667, 0.8333, 0.3646], ["Si", 0.0, 0.0, 0.3646], ["Si", 0.1667, 0.3333, 0.3646], ["Si", 0.3333, 0.6667, 0.3646], ["Si", 0.3333, 0.1667, 0.3646], ["Si", 0.5, 0.5, 0.3646], ["Si", 0.6667, 0.8333, 0.3646], ["Si", 0.5, 1.0, 0.3646], ["Si", 0.6667, 0.3333, 0.3646], ["Si", 0.8333, 0.6667, 0.3646], ["Si", 0.8333, 0.1667, 0.3646], ["C", 0.1667, 0.6667, 0.3514], ["C", 0.3333, 0.0, 0.3514], ["C", 0.1667, 0.1667, 0.3514], ["C", 0.3333, 0.5, 0.3514], ["C", 0.5, 0.8333, 0.3514], ["C", 0.5, 0.3333, 0.3514], ["C", 0.6667, 0.6667, 0.3514], ["C", 0.8333, 0.0, 0.3514], ["C", 0.6667, 0.1667, 0.3514], ["C", 0.8333, 0.5, 0.3514], ["C", 0.0, 0.8333, 0.3514], ["C", 0.0, 0.3333, 0.3514], ["H", 0.1667, 0.6667, 0.3288], ["H", 0.3333, 0.0, 0.3288], ["H", 0.1667, 0.1667, 0.3288], ["H", 0.3333, 0.5, 0.3288], ["H", 0.5, 0.8333, 0.3288], ["H", 0.5, 0.3333, 0.3288], ["H", 0.6667, 0.6667, 0.3288], ["H", 0.8333, 0.0, 0.3288], ["H", 0.6667, 0.1667, 0.3288], ["H", 0.8333, 0.5, 0.3288], ["H", 0.0, 0.8333, 0.3288], ["H", 0.0, 0.3333, 0.3288], ["Si", 0.9935, 0.4932, 0.998], ["Si", 0.1652, 0.8331, 0.9998], ["Si", 0.001, 0.0006, 0.001], ["Si", 0.1671, 0.3339, 0.0007], ["Si", 0.3321, 0.6649, 0.9993], ["Si", 0.3322, 0.1659, 0.0013], ["Si", 0.4968, 0.5001, 0.0004], ["Si", 0.6674, 0.8335, 0.0001], ["Si", 0.5026, 0.0009, 0.001], ["Si", 0.6603, 0.3299, 0.0007], ["Si", 0.8271, 0.6658, 0.9988], ["Si", 0.8359, 0.167, 0.0005], ["C", 0.1628, 0.6636, 0.0111], ["C", 0.3335, 0.9989, 0.0137], ["C", 0.1664, 0.1675, 0.0139], ["C", 0.3322, 0.5005, 0.014], ["C", 0.499, 0.8319, 0.0126], ["C", 0.4971, 0.3338, 0.0135], ["C", 0.6639, 0.6657, 0.0133], ["C", 0.8334, 0.9999, 0.0132], ["C", 0.6688, 0.1678, 0.0138], ["C", 0.8303, 0.4994, 0.0116], ["C", 0.9969, 0.8305, 0.013], ["C", 0.0004, 0.3337, 0.0133], ["Si", 0.1656, 0.6657, 0.0521], ["Si", 0.3333, 0.9996, 0.0531], ["Si", 0.1666, 0.167, 0.0533], ["Si", 0.3332, 0.5002, 0.0531], ["Si", 0.4996, 0.8326, 0.0527], ["Si", 0.4992, 0.3335, 0.0531], ["Si", 0.6661, 0.6664, 0.0529], ["Si", 0.8334, 1.0, 0.0529], ["Si", 0.6674, 0.167, 0.0531], ["Si", 0.8331, 0.5001, 0.0522], ["Si", 0.999, 0.8323, 0.0527], ["Si", 0.0002, 0.3337, 0.0529], ["C", 0.1667, 0.5, 0.0661], ["C", 0.3333, 0.8333, 0.0661], ["C", 0.1667, 1.0, 0.0661], ["C", 0.3333, 0.3333, 0.0661], ["C", 0.5, 0.6667, 0.0661], ["C", 0.5, 0.1667, 0.0661], ["C", 0.6667, 0.5, 0.0661], ["C", 0.8333, 0.8333, 0.0661], ["C", 0.6667, 1.0, 0.0661], ["C", 0.8333, 0.3333, 0.0661], ["C", 0.0, 0.6667, 0.0661], ["C", 0.0, 0.1667, 0.0661], ["Si", 0.1667, 0.5, 0.1059], ["Si", 0.3333, 0.8333, 0.1059], ["Si", 0.1667, 1.0, 0.1059], ["Si", 0.3333, 0.3333, 0.1059], ["Si", 0.5, 0.6667, 0.1059], ["Si", 0.5, 0.1667, 0.1059], ["Si", 0.6667, 0.5, 0.1059], ["Si", 0.8333, 0.8333, 0.1059], ["Si", 0.6667, 1.0, 0.1059], ["Si", 0.8333, 0.3333, 0.1059], ["Si", 0.0, 0.6667, 0.1059], ["Si", 0.0, 0.1667, 0.1059], ["C", 0.1667, 0.6667, 0.1192], ["C", 0.3333, 0.0, 0.1192], ["C", 0.1667, 0.1667, 0.1192], ["C", 0.3333, 0.5, 0.1192], ["C", 0.5, 0.8333, 0.1192], ["C", 0.5, 0.3333, 0.1192], ["C", 0.6667, 0.6667, 0.1192], ["C", 0.8333, 0.0, 0.1192], ["C", 0.6667, 0.1667, 0.1192], ["C", 0.8333, 0.5, 0.1192], ["C", 0.0, 0.8333, 0.1192], ["C", 0.0, 0.3333, 0.1192], ["Si", 0.1667, 0.6667, 0.1589], ["Si", 0.3333, 0.0, 0.1589], ["Si", 0.1667, 0.1667, 0.1589], ["Si", 0.3333, 0.5, 0.1589], ["Si", 0.5, 0.8333, 0.1589], ["Si", 0.5, 0.3333, 0.1589], ["Si", 0.6667, 0.6667, 0.1589], ["Si", 0.8333, 0.0, 0.1589], ["Si", 0.6667, 0.1667, 0.1589], ["Si", 0.8333, 0.5, 0.1589], ["Si", 0.0, 0.8333, 0.1589], ["Si", 0.0, 0.3333, 0.1589], ["C", 1.0, 0.5, 0.172], ["C", 0.1667, 0.8333, 0.172], ["C", 0.0, 0.0, 0.172], ["C", 0.1667, 0.3333, 0.172], ["C", 0.3333, 0.6667, 0.172], ["C", 0.3333, 0.1667, 0.172], ["C", 0.5, 0.5, 0.172], ["C", 0.6667, 0.8333, 0.172], ["C", 0.5, 1.0, 0.172], ["C", 0.6667, 0.3333, 0.172], ["C", 0.8333, 0.6667, 0.172], ["C", 0.8333, 0.1667, 0.172], ["Si", 1.0, 0.5, 0.2119], ["Si", 0.1667, 0.8333, 0.2119], ["Si", 0.0, 0.0, 0.2119], ["Si", 0.1667, 0.3333, 0.2119], ["Si", 0.3333, 0.6667, 0.2119], ["Si", 0.3333, 0.1667, 0.2119], ["Si", 0.5, 0.5, 0.2119], ["Si", 0.6667, 0.8333, 0.2119], ["Si", 0.5, 1.0, 0.2119], ["Si", 0.6667, 0.3333, 0.2119], ["Si", 0.8333, 0.6667, 0.2119], ["Si", 0.8333, 0.1667, 0.2119], ["C", 0.1667, 0.6667, 0.2251], ["C", 0.3333, 0.0, 0.2251], ["C", 0.1667, 0.1667, 0.2251], ["C", 0.3333, 0.5, 0.2251], ["C", 0.5, 0.8333, 0.2251], ["C", 0.5, 0.3333, 0.2251], ["C", 0.6667, 0.6667, 0.2251], ["C", 0.8333, 0.0, 0.2251], ["C", 0.6667, 0.1667, 0.2251], ["C", 0.8333, 0.5, 0.2251], ["C", 0.0, 0.8333, 0.2251], ["C", 0.0, 0.3333, 0.2251], ["H", 0.1667, 0.6667, 0.2476], ["H", 0.3333, 0.0, 0.2476], ["H", 0.1667, 0.1667, 0.2476], ["H", 0.3333, 0.5, 0.2476], ["H", 0.5, 0.8333, 0.2476], ["H", 0.5, 0.3333, 0.2476], ["H", 0.6667, 0.6667, 0.2476], ["H", 0.8333, 0.0, 0.2476], ["H", 0.6667, 0.1667, 0.2476], ["H", 0.8333, 0.5, 0.2476], ["H", 0.0, 0.8333, 0.2476], ["H", 0.0, 0.3333, 0.2476], ["O", 0.8319, 0.1503, 0.6108], ["O", 0.965, 0.6329, 0.7732], ["O", 0.6367, 0.7255, 0.7109], ["Ge", 0.2516, 0.5023, 0.6337], ["O", 0.1507, 0.546, 0.8747], ["O", 0.4518, 0.6762, 0.8687], ["O", 0.6838, 0.3398, 0.6097], ["Ge", 0.7421, 0.7552, 0.9425], ["O", 0.9281, 0.8104, 0.689], ["Ge", 0.6633, 0.0021, 0.6298], ["O", 0.3611, 0.4748, 0.6575], ["O", 0.8067, 0.6636, 0.9642], ["Ge", 0.8951, 0.3117, 0.9419], ["Ge", 0.9976, 0.2398, 0.7224], ["O", 0.3316, 0.6503, 0.9647], ["O", 0.7474, 0.3677, 0.7506], ["O", 0.1091, 0.7484, 0.8296], ["Ge", 0.48, 0.0185, 0.8903], ["O", 0.7859, 0.5427, 0.7055], ["Ge", 0.3995, 0.8964, 0.76], ["O", 0.3234, 0.1666, 0.6116], ["O", 0.1863, 0.3784, 0.8001], ["O", 0.3694, 0.0184, 0.8197], ["Ge", 0.6048, 0.8007, 0.8873], ["O", 0.7123, 0.1016, 0.8485], ["Ge", 0.9334, 0.7209, 0.8355], ["O", 0.7287, 0.2388, 0.9239], ["O", 0.4853, 0.5028, 0.9655], ["O", 0.6529, 0.8484, 0.6103], ["O", 0.5894, 0.9467, 0.9011], ["O", 0.4663, 0.5892, 0.7604], ["Ge", 0.5735, 0.1598, 0.9454], ["O", 0.0985, 0.0507, 0.657], ["Ge", 0.1432, 0.6754, 0.7642], ["O", 0.2967, 0.7698, 0.7871], ["O", 0.5859, 0.2062, 0.7025], ["O", 0.4535, 0.0769, 0.767], ["O", 0.1514, 0.5426, 0.6577], ["O", 0.6417, 0.1066, 0.657], ["O", 0.3422, 0.0289, 0.6617], ["O", 0.3371, 0.2442, 0.7658], ["O", 0.053, 0.1108, 0.8255], ["O", 0.8868, 0.8573, 0.9207], ["O", 0.6359, 0.3146, 0.9666], ["O", 0.736, 0.8688, 0.8608], ["Ta", 0.8637, 0.0583, 0.8438], ["Ge", 0.0429, 0.361, 0.7799], ["Ge", 0.2468, 0.9056, 0.8455], ["O", 0.5316, 0.3291, 0.6577], ["O", 0.9114, 0.3766, 0.7993], ["O", 0.9883, 0.2754, 0.8499], ["Ta", 0.0159, 0.9337, 0.8897], ["O", 0.6731, 0.626, 0.6592], ["Ge", 0.6632, 0.3728, 0.7195], ["O", 0.179, 0.3462, 0.966], ["O", 0.0008, 0.3367, 0.9122], ["O", 0.8494, 0.1702, 0.966], ["O", 0.1738, 0.3497, 0.6104], ["O", 0.8051, 0.0149, 0.8038], ["O", 0.5164, 0.4058, 0.7241], ["O", 0.5143, 0.9993, 0.6104], ["Ge", 0.5173, 0.4759, 0.6466], ["Ge", 0.3302, 0.4971, 0.9503], ["O", 0.0264, 0.2588, 0.6562], ["O", 0.0558, 0.0172, 0.7681], ["Ge", 0.1703, 0.0043, 0.9518], ["O", 0.5318, 0.178, 0.8704], ["O", 0.3411, 0.8741, 0.8718], ["O", 0.5201, 0.009, 0.967], ["O", 0.325, 0.1552, 0.9665], ["Ge", 0.4733, 0.4309, 0.7579], ["O", 0.0188, 0.006, 0.9667], ["Ta", 0.8009, 0.46, 0.7875], ["O", 0.9925, 0.4907, 0.6091], ["Ta", 0.4477, 0.1906, 0.7994], ["O", 0.3476, 0.2587, 0.8198], ["O", 0.3336, 0.6541, 0.6114], ["O", 0.6421, 0.2745, 0.8158], ["O", 0.935, 0.0688, 0.7065], ["O", 0.0066, 0.0217, 0.6096], ["O", 0.7685, 0.805, 0.7624], ["Ge", 0.8898, 0.9327, 0.7868], ["O", 0.1709, 0.0132, 0.9161], ["O", 0.3153, 0.4714, 0.9148], ["O", 0.9046, 0.84, 0.8154], ["O", 0.1861, 0.0442, 0.7152], ["O", 0.1229, 0.5063, 0.7561], ["Ge", 0.3005, 0.5221, 0.8805], ["O", 0.8051, 0.555, 0.8217], ["Ge", 0.5246, 0.1666, 0.6673], ["Ge", 0.8401, 0.4849, 0.6244], ["O", 0.8332, 0.3999, 0.8678], ["O", 0.6089, 0.6941, 0.9156], ["O", 0.9726, 0.0725, 0.8796], ["O", 0.1668, 0.9938, 0.861], ["O", 0.7906, 0.9806, 0.653], ["O", 0.9177, 0.7444, 0.8711], ["O", 0.1672, 0.8488, 0.9653], ["Ge", 0.9853, 0.3836, 0.8773], ["O", 0.8501, 0.4309, 0.6586], ["O", 0.5845, 0.4169, 0.7836], ["O", 0.9578, 0.3565, 0.704], ["O", 0.282, 0.3778, 0.8603], ["O", 0.4343, 0.0777, 0.921], ["Ge", 0.1978, 0.2821, 0.83], ["O", 0.5086, 0.4963, 0.6106], ["O", 0.5479, 0.883, 0.7476], ["O", 0.9355, 0.2125, 0.7573], ["O", 0.24, 0.8079, 0.7378], ["O", 0.8422, 0.6422, 0.6119], ["O", 0.1675, 0.8632, 0.6137], ["Ge", 0.2276, 0.0205, 0.6346], ["Ge", 0.6051, 0.7561, 0.7458], ["Ge", 0.7471, 0.6741, 0.6929], ["O", 0.9748, 0.4695, 0.9633], ["Ge", 0.1816, 0.1409, 0.7448], ["O", 0.6792, 0.838, 0.9658], ["Ge", 0.0367, 0.9935, 0.693], ["Ge", 0.9879, 0.3931, 0.668], ["O", 0.1805, 0.2926, 0.7298], ["Ge", 0.69, 0.251, 0.851], ["Ge", 0.954, 0.0971, 0.637]]}, "definitions": "The barrier for holes is the channel's valence edge less the insulator's, and that for electrons is the insulator's conduction edge less the channel's. By our own rule, the glass's valence edge passes over one filled level for every 20 anions, which in oxides usually puts it 0.2 to 0.7 eV under the highest, and with nitrogen can put it further. Its conduction edge passes over up to as many empty levels that are spread over fewer than ten atoms.", "run_times": ["r²SCAN and HSE06 on the channel's crystal (8 atoms): 8 s on 16 vCPUs (Intel Xeon).", "melt, quench and vibrations of the glass with PET-MAD, 6 runs (113 atoms): 2,566 to 3,112 s each on 4 vCPUs (AMD EPYC).", "r²SCAN relaxation of the glass in the DFT code, 6 runs (113 atoms): 136 to 574 s each on 16 vCPUs (AMD EPYC, Intel Xeon).", "levels of the glass in the DFT code, once with HSE06 and twice with dielectric-dependent PBE0, 6 runs (113 atoms): 417 to 1,131 s each on 16 vCPUs (AMD EPYC, Intel Xeon).", "melt and quench of the insulator on the channel with PET-MAD, 10 runs (290 atoms): 890 to 2,941 s each on 16 vCPUs (AMD EPYC, Intel Xeon).", "r²SCAN relaxation of the stack in the DFT code, 10 runs (386 atoms): 218 to 754 s each on 16 vCPUs (AMD EPYC, Intel Xeon)."]}